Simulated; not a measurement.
{"formula": "Y3Co3Ru", "space_group": "Cmcm", "property": "Bader charges", "method": {"name": "r²SCAN, with Bader's analysis of the density", "program": "our DFT code", "known_error": "In our tests on over 100 crystals, our DFT code's and VASP's mean charges of an element differed by 0.01 e in the median, and by about 0.3 e at most, in perchlorates, where our DFT code's match a calculation with all the electrons."}, "notes": ["Sites are numbered by element in the order of the structure's list, and are given only where an element's atoms differ by 0.05 e or more.", "A Bader charge is not an oxidation state: in a salt it's usually smaller, and in an alloy it also counts how the atoms share the space.", "Our own script averages the atoms' charges, and gives any maximum of the density on a bond between two like atoms of a non-metal or metalloid to those atoms.", "Electrons between the atoms, as in an electride, count as an atom's unless the density has a maximum there.", "The remaining notes are on the crystal's structure and ground state.", "r²SCAN puts the magnetic metals Cr, Fe and Co too low in energy beside many of their compounds, so one that has been made can seem unstable, most of all where that element is among its competing phases.", "r²SCAN can give a metal moments that are too large, or that the real one lacks, and can choose the wrong order."], "caution": "The crystal's structure or ground state is in some doubt; see the notes after the results.", "structure": {"cell": {"a": 4.235, "b": 10.112, "c": 12.453}, "sites": [["Y", "4c", 0, 0.0227, 0.25], ["Y", "8f", 0, 0.2708, 0.6042], ["Co", "4c", 0, 0.3331, 0.25], ["Co", "8f", 0, 0.438, 0.0875], ["Ru", "4a", 0, 0, 0]], "relaxed_in": "r²SCAN", "starting_structure": "a calculated one from the Alexandria database"}, "values": {"mean_charges_e": {"Y": 1.5, "Co": -1.06, "Ru": -1.32}, "charges_of_unlike_sites_e": {"Co1": -1.53, "Co2": -0.83}, "mean_basin_volumes_Å3": {"Y": 16.5, "Co": 19.7, "Ru": 24.7}}, "ground_state": {"method": "r²SCAN", "program": "our DFT code", "energy_above_hull_meV_per_atom": 63, "magnetic_order": "antiferromagnetic"}, "notes_on_the_results": {"notes": ["The remaining notes are on the crystal's structure and ground state.", "The ground state leaves out spin–orbit coupling, which is strong on Ru, and can change or remove the moments, and with them the order and any gap."]}, "run_times": {"this_property": ["Our DFT code, r²SCAN single point with Bader charges (28 atoms, 162 k-points, spin-polarised): 3.2 min on 16 vCPUs (AMD EPYC)."]}}